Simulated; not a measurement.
{"formula": "Tl2CeAg2Se4", "space_group": "C2/m", "property": "electric field gradients and quadrupole couplings", "method": {"name": "r²SCAN+rVV10", "program": "dft", "known_error": "In our tests on 74 crystals, 83 quadrupole couplings of various elements lay typically 10% from the measured ones, and within 25% four times in five, though small ones can be far off."}, "notes": ["The gradients are for atoms at rest. Vzz is the tensor's principal value of largest size. A site's number counts its element's sites in the structure's order.", "Spin–orbit coupling is left out, which can move the gradients at and beside Tl and Ce. In our tests it moved some heavy elements' by next to nothing, and Bi's in Bi₂Se₃ by over half.", "We haven't compared a gradient at Tl with measurement, so the known error doesn't cover it.", "The remaining notes are on the crystal's structure and ground state.", "r²SCAN leaves the 4f electron of trivalent Ce at the Fermi level, which can make an insulator a metal. A partly filled 4f shell has several states in r²SCAN, and a calculation can end in one that is up to 0.1 eV per atom above the lowest.", "r²SCAN+rVV10 puts Cu's and Ag's filled d levels too high, so such a compound's gap is typically 0.6 to 1.1 eV too narrow, and can close.", "With spin–orbit coupling a gap in r²SCAN+rVV10 is usually too narrow, so it needn't be nearer the real one than the gap without."], "caution": "Some of these results are doubtful; see the notes after them.", "values": {"sites": {"Tl": {"Vzz_1e21_V_per_m2": -4.0, "asymmetry": 0.18}, "Ag": {"Vzz_1e21_V_per_m2": 0.6, "asymmetry": 0.81, "Vzz_axis": "at 85° to its shortest bond (to Se)"}, "Ce": {"Vzz_1e21_V_per_m2": null}, "Se1": {"Vzz_1e21_V_per_m2": 9.92, "asymmetry": 0.88}, "Se2": {"Vzz_1e21_V_per_m2": 9.14, "asymmetry": 0.06}}}, "structure": {"cell": {"a": 15.262, "b": 4.242, "c": 7.846, "beta": 111.05}, "sites": [["Tl", "4i", 0.1356, 0, 0.5741], ["Ag", "4i", 0.3177, 0, 0.0135], ["Ce", "2a", 0, 0, 0], ["Se", "4i", 0.1989, 0, 0.2084], ["Se", "4i", 0.4918, 0, 0.2428]], "relaxed_in": "r²SCAN+rVV10", "starting_structure": "a calculated one from the Alexandria database"}, "ground_state": {"method": "r²SCAN+rVV10", "program": "dft", "energy_above_hull_meV_per_atom": 0, "magnetic_order": "none"}, "notes_on_the_results": {"notes": ["In 10²¹ V/m², Vzz comes out as +8.61 (asymmetry 0.05) at Ce. That isn't given as a value, since the f shell may be partly filled, and this calculation can't be relied on for which of its orbitals are filled.", "By Löwdin's projections, Ag's d orbitals hold 9.84 electrons, and dxy + dx²−y² − (dxz + dyz)/2 − dz² is −0.01, with z along the axis of Vzz. These counts move charge from anions to cations, so they compare only between sites with like neighbours, and to about 0.03 electron. A positive imbalance makes Vzz more positive, but uneven p orbitals, which aren't counted, often outweigh it.", "Where the asymmetry is near 1, Vzz's sign and axis say little.", "The remaining notes are on the crystal's structure and ground state.", "Its Ce comes out tetravalent, with no moment, which is doubtful in a compound without N, O, F or Cl: in our tests Ce was trivalent in all 30 such compounds that had a gap and a measured structure, though most of their formulas ask for that. So the real crystal, if it exists, may have moments on Ce, and then a narrower gap or none, whatever the method's usual error."]}, "run_times": {"this_property": ["r²SCAN+rVV10 single point with electric field gradients (9 atoms, 200 k-points): 18 s on 16 vCPUs (Intel Xeon).", "r²SCAN+rVV10 single point (9 atoms, 200 k-points): 12 s on 16 vCPUs (AMD EPYC).", "Together these used 8.0 vCPU-minutes."]}}